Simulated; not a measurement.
{"formula": "PaRuGa2", "space_group": "P2_1/m", "property": "optical response and colour of a metal", "method": {"name": "r²SCAN", "program": "dft", "known_error": "In our tests on 21 metals, its reflectance near 633 nm missed the measured one by 4 percentage points in the median, but by 19 to 28 in copper, TiN and AuAl₂, and in an earlier test by 38 in VN."}, "notes": ["The spectrum is that of independent particles, without local fields or spin–orbit coupling. The free electrons' damping isn't calculated, but taken as 0.1 eV. The transitions between bands are smeared by 0.1 eV, and their lifetimes, which would smooth peaks and dips, are left out.", "A reflectance is a flat surface's at normal incidence, and the colour is that of its mirror reflection in daylight. They and ε are means over polarisations. The film is free-standing and has that mean ε, and the sunlight is AM1.5G. The sphere is far smaller than the wavelength, and a value for a range is a mean over photon energy.", "Correlation, which makes the electrons of a narrow f band heavier, is left out, so the real plasma energies are probably lower. r²SCAN misplaces the f levels of Pa, so the transitions from or to them are unreliable.", "The lowest plasmon is taken as the first energy at which ε₁ rises through zero with an ε₂ under 2, or under 5 if that zero is sharp. The strongest peak of energy loss can lie far higher. Over 8 eV ε₁ often grazes zero, so the plasmon can be many eV wide, and another zero could have counted. Its energy hasn't been tested against measurement.", "The remaining notes are on the crystal's structure and ground state.", "Few compounds of Pa have been made, so a missing competing phase is likelier than usual.", "DFT can miss strong correlation in the 5f bands of protactinium, so the real states at the Fermi level may be quite different."], "values": {"unscreened_plasma_energy_of_free_electrons_eV": 2.97, "least_unscreened_plasma_energy_over_polarisations_eV": 2.13, "polarisation_of_plasmon_and_onset": "in the direction in which the crystal conducts best", "lowest_plasmon_eV": 17.32, "interband_onset_eV": null, "reflectance_percent": {"450 nm": 53, "550 nm": 55, "633 nm": 53, "650 nm": 53}, "permittivity_at_633_nm": {"ε1": 12, "ε2": 27}, "interband_ε2": {"0.5 eV": 46, "0.75 eV": 33, "1 eV": 27, "1.25 eV": 24, "1.5 eV": 24, "2 eV": 28, "3 eV": 19, "5 eV": 12}, "colour_CIELAB": {"L*": 79, "a*": -2, "b*": 2, "C*": 3}, "sunlight_absorbed_by_an_opaque_piece_percent": 46, "daylight_through_a_10_nm_film_percent": 16, "width_of_hyperbolic_range_eV": 0.0, "absorption_of_a_small_sphere_in_water_um2_per_um3": {"400 to 700 nm": 10, "700 to 1350 nm": 3.9}, "mean_interband_ε2_from_800_to_2500_nm": 29}, "structure": {"cell": {"a": 4.418, "b": 6.904, "c": 5.026, "beta": 109.1}, "sites": [["Pa", "2e", 0.0557, 0.25, 0.1702], ["Ru", "2e", 0.8766, 0.25, 0.6415], ["Ga", "4f", 0.4027, 0.0523, 0.7362]], "relaxed_in": "r²SCAN", "starting_structure": "a calculated one from the Open Quantum Materials Database"}, "ground_state": {"method": "r²SCAN", "program": "dft", "energy_above_hull_meV_per_atom": 4, "magnetic_order": "none"}, "notes_on_the_results": {"notes": ["The free electrons' plasma energy is 2.97 eV (3.6 at 9° from c, 3.0 along b and 2.1 nearly perpendicular to the bc plane). The plasmon is given for light polarised in the direction in which the crystal conducts best. That polarisation's ε₁ first rises through zero at 0.93 eV, but with an ε₂ of 29 that is too damped to count as a plasmon. The lowest zero that is sharp, or has little loss, is the plasmon at 17.32 eV.", "For light polarised in the direction in which the crystal conducts best, the ε₂ of the transitions between bands is already over 1 at 0.3 eV, the lowest energy that is looked at, so no onset is given. A clear window, in which it stays under 1 just above the plasmon, is looked for only where the plasmon lies under 5 eV.", "At 633 nm, by axis, ε is 10 + 25i nearly perpendicular to the bc plane, 10 + 19i along b and 16 + 38i at 6° from c. Depending on the polarisation, the reflectance runs from 48 to 60%, a contrast of 12 points.", "The absorption of a small sphere of it in water has no strong, clear peak between 0.5 and 5 eV, but rises to 42 μm² per μm³ by 5 eV. The sphere's plasmon needs ε₁ near −3.5 and a small ε₂.", "From 2.36 eV to 4.91 eV, ε₁ is negative for one polarisation and positive for another, and that is the widest of several such stretches. But to count as hyperbolic it has to be larger in size than ε₂ in both, and no such range is 0.05 eV wide. Within that stretch it comes nearest at 3.44 eV, where ε is −3.4 + 23i at 9° from c and 3.3 + 16i along b."]}, "run_times": {"this_property": ["r²SCAN single point with independent-particle optics (8 atoms, 450 k-points, 133 bands, k·p interpolation between the k-points): 4.8 min on 4 vCPUs (Intel Xeon)."]}}